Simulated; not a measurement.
{"formula": "KInPaCl6", "space_group": "P-31c", "property": "electric field gradients and quadrupole couplings", "method": {"name": "r²SCAN+rVV10", "program": "dft", "known_error": "In our tests on 74 crystals, none a known magnet or with a U, 83 quadrupole couplings lay typically 10% from the measured ones, but small ones can be far off, and in four salts with nearly degenerate d orbitals Fe's Mössbauer splittings were mostly 1.6 to 3 times too large."}, "notes": ["The gradients are for atoms at rest. Vzz is the tensor's principal value of largest size. A coupling is the size of eQVzz/h, for the isotope's tabulated quadrupole moment Q (Stone, IAEA, INDC(NDS)-0833, 2021).", "Spin–orbit coupling is left out, which can move the gradients at and beside In and Pa. In our tests it moved some heavy elements' by next to nothing, and Bi's in Bi₂Se₃ by over half.", "The gradients are those of the magnetic state, whose order, uneven filling of the orbitals or slight distortion can give a site a gradient or an asymmetry that the structure's symmetry forbids. Where it makes a site's atoms differ, the largest is given. An NQR line leaves out the hyperfine field of that order, which would split it.", "The remaining notes are on the crystal's structure and ground state.", "Few compounds of Pa have been made, so a missing competing phase is likelier than usual.", "A partly filled 5f shell has several states in r²SCAN, and a calculation can end in one that is up to 0.1 eV per atom above the lowest, with another gap and another ranking of the magnetic orders.", "r²SCAN puts the filled 5f levels of protactinium too high and the empty ones too low, so the real gap may be much wider than r²SCAN's, as it was by 1.5 to 2 eV in our tests of three dioxides.", "With spin–orbit coupling a gap in r²SCAN+rVV10 is usually too narrow, so it needn't be nearer the real one than the gap without.", "r²SCAN+rVV10 can choose the wrong magnetic order, or give one to a crystal that really has none."], "caution": "The crystal's structure or ground state is in some doubt; see the notes after the results.", "structure": {"cell": {"a": 7.672, "c": 11.839}, "sites": [["K", "2c", "1/3", "2/3", 0.25], ["In", "2b", 0, 0, 0], ["Pa", "2d", "2/3", "1/3", 0.25], ["Cl", "12i", 0.0451, 0.3827, 0.6241]], "relaxed_in": "r²SCAN+rVV10", "starting_structure": "a calculated one from the Alexandria database"}, "values": {"sites": {"K": {"Vzz_1e21_V_per_m2": 0.85, "asymmetry": 0.0, "isotope": "39K", "quadrupole_coupling_size_MHz": 1.25, "highest_NQR_line_MHz": 0.623}, "In": {"Vzz_1e21_V_per_m2": 2.06, "asymmetry": 0.0, "isotope": "115In", "quadrupole_coupling_size_MHz": 38.4, "highest_NQR_line_MHz": 6.39}, "Pa": {"Vzz_1e21_V_per_m2": null}, "Cl": {"Vzz_1e21_V_per_m2": 3.73, "asymmetry": 0.61, "Vzz_axis": "at 17° to its shortest bond (to Pa)", "isotope": "35Cl", "quadrupole_coupling_size_MHz": 7.37, "highest_NQR_line_MHz": 3.9}}}, "ground_state": {"method": "r²SCAN+rVV10", "program": "dft", "energy_above_hull_meV_per_atom": 32, "magnetic_order": "ferromagnetic", "kind_of_order_is_decided_in_this_method": false}, "notes_on_the_results": {"notes": ["In 10²¹ V/m², Vzz comes out as +6.6 (asymmetry 0.00) at Pa. That isn't given as a value, since the f shell may be partly filled, and this calculation can't be relied on for which of its orbitals are filled.", "By Löwdin's projections, Cl's p orbital along the axis of Vzz holds 1.73 electrons, and the two across it 1.84 each on average. These counts move charge from anions to cations, so they compare only between sites with like neighbours, and to about 0.03 electron. In our tests an imbalance of under 0.2 electron followed the gradient poorly.", "The remaining notes are on the crystal's structure and ground state.", "The ground state's moments on protactinium are the spins alone, without the orbital moments that spin–orbit coupling brings. The real moments on protactinium, and their order, may be quite different, or they may vanish.", "The magnetic order is undecided, since the lowest states are too close to rank with confidence. The spins lie 7.4 Å or more apart and hardly couple, so they would be paramagnetic at all but the lowest temperatures."]}, "run_times": {"this_property": ["r²SCAN+rVV10 single point with electric field gradients (18 atoms, 81 k-points, spin-polarised): 47 s on 16 vCPUs (Intel Xeon).", "r²SCAN+rVV10 single point (18 atoms, 81 k-points, spin-polarised): 69 s on 16 vCPUs (Intel Xeon).", "Together these used 31 vCPU-minutes."]}}